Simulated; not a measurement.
{"film": "amorphous In–Zn oxide (In:Zn = 1:2)", "defect": "one H in an oxygen vacancy", "method": "Plane-wave PAW DFT in VASP 6.6.1, with the potentials In_d, Ga_d_GW, Zn, O and H, at 450 eV, in a periodic amorphous cell of about 72 metal atoms, made self-consistent at the one k-point (¼, ¼, ¼). Each run begins with a rough one in PBEsol, which in a charged cell gives a BRMIX warning, as it starts from neutral atoms. Every run is a single point at a structure that r²SCAN relaxed in our DFT code, in a cell that a learned potential had quenched. A defect's structure is a minimum from a search about one site. It needn't be the lowest there, nor its charge the stable one. The cell has one defect for about 100 O, and a uniform background cancels any charge. Its O are matched to the perfect film's by the least movement, which also names any vacant site, and a distance from the defect is from the nearest of that site and its H. r²SCAN and LAK are meta-GGAs, and HSE06 is a screened hybrid. A quadrupole coupling, as NMR sees it, is C_Q = eQV_zz/h, where V_zz is the largest principal value in size of the electric field gradient at the nucleus, with the atoms at rest and no spin. η is that tensor's asymmetry, from 0 to 1, and near 1 the sign of C_Q means little. Q is 2.85783 for ²H, −25.58 for ¹⁷O, 772 for ¹¹⁵In, 107 for ⁷¹Ga and 122 for ⁶⁷Zn, in mb (Pyykkö, Mol. Phys. 116, 1328, 2018), the last good to 8%. The cores are frozen, so their polarisation is left out. The atoms described are any H, any hydroxyl's O, the nearest metal to any H on metal and, where electrons are trapped, the nearby metal or pair of metals whose spheres gain most s electrons in r²SCAN. Beside an H, those must also match the metals that hold the electrons in our DFT code. If that leaves no O or no metal, the most changed one is added, which is that within 4 Å whose 1s level the defect moves most, up or down. In, Ga and Zn count as bonded to O within 2.65, 2.35 and 2.5 Å, and to H within 2.45, 2.2 and 2.25, and H to O within 1.3.", "film's_making": "The film is modelled by 7 cubic, periodic and stoichiometric cells of 156 atoms, with no surface and no hydrogen of their own. A learned potential cooled each from a melt, at 10 K/ps from 1,900 to 700 K, at no pressure. 1 more of this film's cells was dropped for beginning to crystallise. r²SCAN relaxed the cells to zero pressure, though a cube keeps a shear stress of about 1 GPa, and aged them: it put a vacancy (neutral, and +2) or a proton at each O, or a hydride beside each metal atom, relaxed, undid that and relaxed again, and kept any form that was over 0.04 eV lower with no O–O or metal–metal bond. A wider search can still find lower ones. A sputtered or ALD film isn't made so, and its structure may differ.", "known_errors": "Against PySCF's r²SCAN with all electrons in 11 small molecules, the gradients at In, Ga and Zn were on average 10 to 12% too small with the usual potentials, and 2 to 4% with semicore ones, which free the next s and p shells. With either they were about 4% too small at O, and 3% too large at H. In four cells of amorphous InGaZnO₄, semicore potentials raised In's by 10%, Ga's by 9% and Zn's by 4%. No value here is corrected for that. In five defects' cells with the usual potentials, a cutoff of 600 eV or four k-points moved an element's in r²SCAN by under 1% on average. No larger cell was tried, and no second code has repeated a film.", "lab_check": "Against seven measured couplings of Zn, Ga and O in crystalline oxides and hydroxides, r²SCAN's median miss was 20%, which misses our bar of 15%, LAK's 20% and HSE06's 18%. r²SCAN's were 20 to 26% too small at three Ga, 43% at the one Zn, and up to 17% too large at three O. With semicore potentials, which we tried afterwards, its median miss was 18%. We found none at In or H, or in a film.", "series": "Quadrupole couplings: single H atoms in oxygen vacancies in amorphous In–Zn oxide (In:Zn = 1:2)", "cell": {"name": "cell 6, site 146", "atoms_with_no_defect": "In24 Zn48 O84", "side_Å": 12.61, "film's_density_g/cm³": 6.17}, "charge": "+1", "hydrogen_is": "H on metal", "metals_about_the_vacant_site_in_the_perfect_film": "In2Zn2", "atoms_within_4_Å_of_the_defect_or_described_below,_by_their_numbers_in_this_cell,_xyz_in_Å": "the vacant site: -0.21 -0.16 0.51; H 155: 0.00 0.00 0.00; Zn 60: -1.39 0.21 -0.92; In 19: 1.09 1.62 -0.16; Zn 31: 0.50 -2.32 1.69; O 128: -2.74 0.74 0.41; In 4: -2.39 -0.36 2.17; Zn 71: 0.00 -2.39 -1.66; O 115: -1.77 -1.62 -1.68; O 86: 1.63 1.24 -2.13; O 136: 1.51 -1.02 2.76; O 92: -1.48 -2.21 2.27; O 93: -0.61 2.92 -0.14; O 103: 0.04 -3.26 0.08; O 75: 3.02 0.72 0.55; O 143: 1.31 2.35 1.80; O 111: -1.15 0.72 3.48; O 81: -1.66 0.84 -2.74; In 14: 1.00 0.84 3.48; O 138: 1.95 -2.07 -1.91; Zn 55: 3.12 -0.87 1.59; Zn 24: 2.83 -0.31 -2.35; In 15: -2.60 2.98 0.78", "nuclei": [{"nucleus": "²H of atom 155", "is": "an H on metal", "neighbours_(and_how_many_O_each_metal_has)": "Zn at 1.68 Å (3 O), In at 1.96 Å (4 O); nearest O at 2.87 and 2.93 Å", "C_Q_MHz": {"r²SCAN": 0.04, "LAK": 0.041, "HSE06": 0.041}, "η": {"r²SCAN": 0.79, "LAK": 0.79, "HSE06": 0.8}}, {"nucleus": "¹⁷O of atom 92", "is": "the most changed O within 4 Å", "neighbours_(and_how_many_O_each_metal_has)": "Zn at 1.99 Å (5 O), Zn at 2.05 Å (4 O), In at 2.06 Å (4 O), Zn at 2.07 Å (5 O)", "from_the_defect_Å": 2.98, "in_the_perfect_film": "Zn at 1.98 Å (5 O), Zn at 2.04 Å (4 O), In at 2.07 Å (5 O), Zn at 2.08 Å (4 O)", "moved_from_there_Å": 0.03, "in_the_perfect_film_in_r²SCAN": {"C_Q_MHz": -3.28, "η": 0.55}, "C_Q_MHz": {"r²SCAN": -3.54, "LAK": -3.31, "HSE06": -3.79}, "η": {"r²SCAN": 0.44, "LAK": 0.45, "HSE06": 0.42}}, {"nucleus": "⁶⁷Zn of atom 60", "is": "the nearest metal to an H on metal", "neighbours": "O at 1.94, 1.97 and 2.02 Å; H at 1.68 Å; nearest metal Zn at 2.94 Å", "from_the_defect_Å": 1.68, "in_the_perfect_film": "O at 1.94, 1.95, 1.99 and 2.02 Å; nearest metal Zn at 2.94 Å", "moved_from_there_Å": 0.14, "in_the_perfect_film_in_r²SCAN": {"C_Q_MHz": 21.3, "η": 0.97}, "C_Q_MHz": {"r²SCAN": -15.1, "LAK": -15.4, "HSE06": -15.6}, "η": {"r²SCAN": 0.79, "LAK": 0.81, "HSE06": 0.78}}], "other_atoms_within_4_Å": {"columns": "the atom (and its neighbours), its distance from the defect in Å, C_Q in MHz in the perfect film in r²SCAN, the same here in r²SCAN, LAK and HSE06, and η here in r²SCAN", "rows": ["In 19 (4 O and 1 H, was 5 O) 1.96 -180 270 265 286 0.92", "Zn 31 (5 O, was 4 O) 2.56 -18.7 -24.5 -24.9 -25.5 0.83", "O 128 (In2Zn2) 2.68 2.00 -1.61 -1.55 -1.75 0.29", "In 4 (4 O, was 5 O) 2.75 -146 -106 -105 -111 0.59", "Zn 71 (4 O) 2.91 17.4 -16.0 -16.3 -16.9 0.96", "O 115 (Zn4) 2.93 -3.83 -3.67 -3.52 -3.75 0.72", "O 86 (InZn2) 2.96 3.56 3.42 3.13 3.60 0.47", "O 136 (InZn3) 2.97 -2.08 2.09 1.99 -2.22 0.95", "O 93 (In3) 2.98 4.61 4.58 4.21 4.89 0.36", "O 103 (InZn3) 3.13 -3.17 -3.15 -3.04 -3.30 0.87", "O 75 (InZn3) 3.16 -2.12 -2.29 -2.16 -2.43 0.66", "O 143 (In3Zn) 3.21 -1.92 -2.00 1.88 -2.12 0.94", "O 111 (In3) 3.24 3.50 4.28 3.97 4.57 0.70", "O 81 (InZn3) 3.31 -2.67 -2.46 -2.30 -2.62 0.73", "In 14 (6 O) 3.36 160 166 164 174 0.66", "O 138 (InZn3) 3.42 -1.05 -1.09 -1.11 -1.11 0.67", "Zn 55 (4 O) 3.58 24.8 25.4 25.8 25.9 0.54", "Zn 24 (4 O) 3.70 15.8 15.1 15.5 15.3 0.88", "In 15 (6 O) 3.96 -148 -160 -158 -170 0.73"]}, "run_times": ["r²SCAN ground state, with core levels and field gradients, in VASP, 2 runs (156 atoms): 397 to 533 s each on 16 vCPUs (AMD EPYC, Intel Xeon).", "LAK ground state, with core levels and field gradients, in VASP (156 atoms): 602 s on 16 vCPUs (AMD EPYC).", "HSE06 ground state, with core levels and field gradients, in VASP (156 atoms): 2,277 s on 16 vCPUs (Intel Xeon)."]}